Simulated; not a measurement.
{"formula": "Lu5In3", "space_group": "P6_3/mcm", "property": "relaxed structure and ground state", "method": {"name": "AM05", "program": "VASP 6.6.1", "in_general": "The crystal is relaxed with density functional theory in VASP, a plane-wave PAW code, using AM05, a GGA functional, with spin. DFT starts from a learned potential's guess (PET-MAD or PET-OMat) where that lies near the starting structure, and from the starting structure too where the guess goes far. A few collinear magnetic orders are tried wherever a moment survives, and the relaxation keeps the starting symmetry unless such an order lowers it. All this is at 0 K, for perfectly ordered crystals, without zero-point energy, spin–orbit coupling, a Hubbard U or long-range dispersion forces. VASP gives the energies, forces and stresses, and our own optimiser moves the atoms and the cell, with the stress corrected for the finite cutoff."}, "structure": {"cell": {"a": 8.775, "c": 6.272}, "sites": [["Lu", "4d", "1/3", "2/3", 0], ["Lu", "6g", 0.2353, 0, 0.25], ["In", "6g", 0.5984, 0, 0.25]], "relaxed_in": "AM05", "starting_structure": "a calculated one from the Materials Project", "before_relaxation": {"space_group": "P6_3/mcm", "cell": {"a": 8.863, "c": 6.501}, "sites": [["Lu", "4d", "1/3", "2/3", 0], ["Lu", "6g", 0.2491, 0, 0.25], ["In", "6g", 0.6073, 0, 0.25]]}}, "values": {"volume_Å3_per_atom": 26.14, "density_g_per_cm3": 9.68, "formation_energy_eV_per_atom": -0.356, "band_gap_eV": 0.0, "magnetic_order": "none"}, "notes_on_the_results": {"notes": ["Relaxed Lu₅In₃: space group P6_3/mcm, 16 atoms in the primitive cell, 26.14 Å³ per atom, 9.68 g/cm³", "Neighbours: Lu1 has 6 In at 3.10 Å and 8 Lu (2 at 3.14 and 6 at 3.78 Å). Lu2 has 5 In (2 at 3.07, 1 at 3.19 and 2 at 3.46 Å) and 10 Lu (2 at 3.58, 4 at 3.75 and 4 at 3.78 Å). In has 9 Lu at 3.07 to 3.46 Å and 2 In at 3.58 Å.", "Formation energy: −0.356 eV per atom, from hcp Lu (space group P6_3/mmc) and tetragonal In (space group I4/mmm).", "Magnetism: no moments. No lower state came from starting with parallel or opposed spins.", "Band gap (AM05): none, so it is a metal. The density of states at the Fermi level, averaged over about 0.1 eV, is 1.17 per eV per atom."]}, "run_times": {"this_calculation": ["VASP, AM05 single point, 10 runs (16 atoms): from 1.7 min (12 k-points, spin-polarised, light settings) to 5.3 min (175 k-points) on 32 vCPUs, summing to 32 min.", "The learned potential PET-OMat, finite-difference Hessian to precondition DFT's relaxation (16 atoms): 7 s on 4 vCPUs (AMD EPYC).", "VASP, AM05 relaxation (16 atoms, 80 k-points, 4 steps): 9.0 min on 32 vCPUs (AMD EPYC).", "VASP, AM05 single point with band energies (16 atoms, 175 k-points, bands at 47 k-points): 11 min on 32 vCPUs (Intel Xeon).", "Together these used 27 vCPU-hours."]}}